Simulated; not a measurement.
{"formula": "GaNbO4", "space_group": "C2/m", "property": "point defect", "of": {"defect": "O vacancy", "site": ["O", "4i", 0.1379, 0, 0.0162]}, "method": {"name": "DD-RSH-CAM supercell at one k-point, with the atoms held where r²SCAN left them after a search in PBEsol, and corrected for its size, with a higher spin's energy counted from its closed shell's by a second code", "program": "VASP 6.6.1, with our DFT code for the band gap and the permittivities, our DFT code for the energy of a higher spin against its closed shell, and pydefect 0.10.1 for the correction", "known_error": "Seven anion vacancies' levels were 0.2 eV from measured ones on average. None of those checks against measurement had a state whose energy was counted from its closed shell's by a second code, as one is here."}, "notes": ["The remaining notes are on the crystal's structure and ground state.", "In a wide-gap oxide of Ti, V, Nb, Ta, Mo or W, the gap in r²SCAN is typically 0 to 15% below the measured edge of absorption, by our tests."], "caution": "Some of these results are doubtful; see the notes after them.", "structure": {"cell": {"a": 12.491, "b": 3.795, "c": 6.622, "beta": 107.9}, "sites": [["Ga", "4i", 0.1976, 0, 0.316], ["Nb", "4i", 0.1035, 0, 0.7323], ["O", "4i", 0.0543, 0, 0.3649], ["O", "4i", 0.1379, 0, 0.0162], ["O", "4i", 0.259, 0, 0.6454], ["O", "4i", 0.3621, 0, 0.2979]], "relaxed_in": "r²SCAN", "starting_structure": "a measured one from the Crystallography Open Database"}, "values": {"host_band_gap_eV": 6.5, "stable_charges": [2, 0, -1, -2], "transition_levels": [{"charges": "+2/0", "above_valence_band_eV": 4.61, "below_conduction_band_eV": 1.89}, {"charges": "0/-1", "above_valence_band_eV": 4.72, "below_conduction_band_eV": 1.78}, {"charges": "-1/-2", "above_valence_band_eV": 5.61, "below_conduction_band_eV": 0.89}]}, "ground_state": {"method": "r²SCAN", "program": "our DFT code", "energy_above_hull_meV_per_atom": 0, "magnetic_order": "none"}, "notes_on_the_results": {"notes": ["Charges from +2 to −2 were calculated, in a supercell of 72 atoms whose images lie 9.5 Å apart. There, at one mean-value k-point, away from Γ, VASP relaxed 14 defect structures with PBEsol, and then, with r²SCAN, the best at each charge that the defect held. A relaxation stops, often at its first step in the second functional, once it is predicted to gain under 4 meV more in the first or 8 meV in the second, and that gain is counted. One that runs out of steps may have up to 50 meV left. The size correction (after Kumagai and Oba) uses a static permittivity of 11.7 to 18.9 by axis. Of three sites it is on the one that is lowest at a charge of +2, by 0.02 and 0.76 eV in PBEsol. Its other charges were started only there, and on another site its levels may differ. Of the four sites that O has, only three were calculated.", "VASP then ran DD-RSH-CAM on five of the defect's structures and on the perfect cell, with the atoms held. Those are the states that were stable in r²SCAN or might become so, and the hybrid hasn't tested any other charge. The valence-band top is the perfect cell's highest level, moved by r²SCAN's step from its k-point to the true top, and the gap of 6.5 eV is DD-RSH-CAM's by our DFT code. DD-RSH-CAM's share of exact exchange falls from 100% at short range to 24% at long range, which is the inverse of the crystal's electronic permittivity, and is half way between at 0.3 Å. Where a band edge is made of d levels whose shell isn't full, DD-RSH-CAM's gap can be far too wide: by 1 to 3 eV in the monoxides from MnO to NiO (Liu et al., 2020, J. Phys.: Condens. Matter 32, 015502). In our tests it is 0.7 eV too wide in TiO₂, whose shell is empty, and in LiCoO₂, whose cobalt has no moment, it is 6.5 eV where HSE06 gives 4.2.", "As the Fermi level rises through the gap, the defect's charge goes from +2 to 0, then −1, then −2. (+2/0) lies 4.61 eV above the valence-band top and 1.89 eV below the conduction-band bottom. It takes more than one electron at once (negative U), and there the charge +1 lies 0.41 eV higher. (0/−1) lies 4.72 eV above the valence-band top and 1.78 eV below the conduction-band bottom. (−1/−2) lies 5.61 eV above the valence-band top and 0.89 eV below the conduction-band bottom.", "At a charge of +2, its nearest Nb (at first 1.80 Å away) moves about 0.45 Å outwards, and its nearest Ga (at first 1.89 Å away) moves about 0.25 Å outwards. At a charge of 0, its nearest Nb (at first 1.80 Å away) moves about 0.05 Å inwards, and its nearest Ga (at first 1.89 Å away) moves about 0.7 Å inwards. At a charge of −1, with one unpaired electron and 84% of the atoms' spin on one Nb, its nearest Nb (at first 1.80 Å away) moves about 0.05 Å inwards, and its nearest Ga (at first 1.89 Å away) moves about 0.8 Å inwards. At a charge of −2, with two unpaired electrons and 76% of the atoms' spin on one Nb, its nearest Nb (at first 1.80 Å away) moves about 0.05 Å inwards, and its nearest Ga (at first 1.89 Å away) moves about 0.9 Å inwards.", "Where a closed shell's last filled and first empty orbitals lay close in energy and were at least partly localised, our DFT code relaxed it in r²SCAN both without spin and as a triplet. For the charge of −2, where they lay 0.08 eV apart, the triplet was then relaxed in VASP too, and there it lies 0.48 eV lower than the closed shell, and so takes its place. Our DFT code then ran DD-RSH-CAM on both spins, each held at its own structure in r²SCAN. The higher spin's energy is VASP's for the closed shell plus our DFT code's difference, and its atoms' spins are our DFT code's, by Hirshfeld's partition. In DD-RSH-CAM the triplet at −2 is 0.98 eV lower than the closed shell, and takes its place. No state with opposed spins and no net moment was sought.", "At a charge of −2, DD-RSH-CAM leaves a force of 1.3 eV/Å, net of any in the perfect cell, on an atom, so that state might gain up to some tenths of an eV by relaxing.", "Each charge's spin was chosen in PBEsol, unless a triplet was run as above, and at a k-point that splits degenerate levels, so a higher one may be the true one.", "In the study in r²SCAN, the last electron at a charge of −2 is bound hardly more deeply, if at all, than one that traps itself in the perfect crystal, which gains 0.35 eV with its self-interaction avoided. So it may belong or pass to the host, and that charge may not be stable.", "The remaining notes are on the crystal's structure and ground state.", "The crystal's relaxation began in space group C2 with 12 atoms in the primitive cell, and ended within 0.03 Å of the higher symmetry of space group C2/m."]}, "run_times": {"this_property": ["Our DFT code, r²SCAN DFPT permittivity and Born charges with their ground state (12 atoms, 72 k-points, further k-points of its own for the field's response): 8 s on 16 vCPUs (AMD EPYC).", "Our DFT code, RPA@r²SCAN dielectric matrix at one q-point with its ground state (12 atoms, 4 k-points, 1,340 empty bands, 150 eV screening cutoff): 20 s on 16 vCPUs (AMD EPYC).", "Our DFT code, DD-RSH-CAM single point (12 atoms, 36 k-points): 24 s on 16 vCPUs (AMD EPYC).", "Our DFT code, DD-RSH-CAM's screened stand-in single point with band energies (12 atoms, 36 k-points, bands at 6 k-points): 53 s on 16 vCPUs (AMD EPYC).", "Our DFT code, r²SCAN single point (12 atoms, 72 k-points): 6 s on 4 vCPUs (AMD EPYC).", "Our DFT code, HSE06 single point with band energies (12 atoms, 36 k-points, bands at 6 k-points): 44 s on 16 vCPUs (AMD EPYC).", "Our DFT code, r²SCAN single point with band energies (12 atoms, 135 k-points, bands at 4 k-points): 9 s on 4 vCPUs (AMD EPYC).", "Our DFT code, r²SCAN DFPT Γ-point phonons, permittivity and Born charges with their ground state (12 atoms, 72 k-points, further k-points of its own for the field's response): 23 s on 16 vCPUs (AMD EPYC).", "pydefect, finite-size charge corrections, 22 runs: 2 to 4 s each on 4 vCPUs, summing to 58 s.", "Our DFT code, r²SCAN relaxation of a supercell's atoms, to compare its spins, 2 runs (71 atoms, 1 k-point): 2.9 min (4 steps) and 8.7 min (spin-polarised, 6 steps) on 4 vCPUs (Intel Xeon).", "Our DFT code, DD-RSH-CAM single point of a supercell, to compare its spins, 2 runs (71 atoms, 1 k-point): 5.0 min (spin-polarised) and 11 min on 4 vCPUs (Intel Xeon).", "Its runs, timed or not, include those on the perfect crystal, and the semilocal search for the defect's structures."]}}